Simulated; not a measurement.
{"formula": "HfCu2Zn4", "space_group": "I4/mmm", "property": "relaxed structure and formation energy", "method": {"name": "r²SCAN", "program": "dft", "known_error": "On alloys and other crystals with few anions or none in our tests, it missed measured formation enthalpies by 0.05 eV per atom and volumes by 1.5% on average. Its competing phases and elements may have used any of our builds. Put on one zero, their energies agreed within 0.13 meV per atom in nine of ten, but about one magnetic run in fifty ended in another state."}, "notes": ["A learned potential took the relaxation's first steps, and DFT finished it. No distortion of lower symmetry was looked for, except any that an order of spins or orbitals brings, so the crystal may be unstable against one.", "The values with spin–orbit coupling rest on a further run, with no atom moved. All the others leave it out.", "The hull is built from a list of measured and predicted phases of these elements, in the same method. Most of those were relaxed by a learned potential and then loosely by DFT, which in a few left the potential's cell as it was.", "In our tests the cohesive energies of 22 transition metals missed by 0.4 eV per atom on average, and a compound carries its elements' errors in proportion.", "The states at the Fermi level are averaged over about 0.1 eV.", "The formation energy is relative to hcp Hf, fcc Cu and hcp Zn.", "Our list of phases has no other structure of this formula, so none was compared."], "structure": {"cell": {"a": 6.371, "c": 4.86}, "sites": [["Hf", "2a", 0, 0, 0], ["Cu", "4d", 0, 0.5, 0.25], ["Zn", "8h", 0.3041, 0.3041, 0]], "relaxed_in": "r²SCAN", "before_relaxation": {"source": "a calculated one from the Alexandria database", "space_group": "I4/mmm", "cell": {"a": 6.458, "c": 4.922}, "sites": [["Hf", "2a", 0, 0, 0], ["Cu", "4d", 0, 0.5, 0.25], ["Zn", "8h", 0.3037, 0.3037, 0]]}}, "values": {"formation_energy_eV_per_atom": -0.121, "energy_above_hull_meV_per_atom": 82, "cohesive_energy_eV_per_atom": 2.98, "band_gap_eV": 0.0, "states_at_fermi_level_per_eV_per_atom": 0.43, "unenhanced_sommerfeld_coefficient_mJ_per_K2_per_mol_of_atoms": 1.02, "density_g_per_cm3": 9.55, "volume_Å3_per_atom": 14.09, "magnetic_order": "none", "formation_energy_with_spin_orbit_eV_per_atom": -0.12, "band_gap_with_spin_orbit_eV": 0.0, "states_at_fermi_level_with_spin_orbit_per_eV_per_atom": 0.44, "dimensions_of_bonding": 3, "is_polar": false, "nearest_neighbours_Å": {"Cu–Cu": 2.43, "Zn–Zn": 2.5, "Hf–Zn": 2.74}, "neighbours": {"Hf": "12 Zn (4 at 2.74 and 8 at 3.00 Å)", "Cu": "2 Cu at 2.43 Å and 8 Zn at 2.61 Å", "Zn": "4 Zn (2 at 2.50 and 2 at 2.62 Å), 4 Cu at 2.61 Å and 3 Hf (1 at 2.74 and 2 at 3.00 Å)"}, "shortest_distances_of_other_pairs_Å": {"Hf–Cu": 3.41}, "lowest_mixture_of_other_formulas": [{"formula": "Hf6Cu7Zn16", "space_group": "Fm-3m", "share_of_atoms": 0.691, "formation_energy_eV_per_atom": -0.238, "structure_is_from": "the Materials Project"}, {"formula": "Cu5Zn8", "space_group": "I-43m", "share_of_atoms": 0.309, "formation_energy_eV_per_atom": -0.126, "structure_is_from": "the Materials Project"}], "energy_above_that_mixture_meV_per_atom": 82}, "notes_on_the_results": {"notes": ["No lower state came from starting with parallel or opposed spins."]}, "run_times": {"relaxation_and_ground_state": ["The learned potential PET-MAD, first guess at the structure, which DFT may not use (7 atoms): 14 s on 4 vCPUs (AMD EPYC).", "r²SCAN single point, 9 runs: from 6 s (7 atoms, 320 k-points, light settings) to 50 s (14 atoms, 160 k-points, spin-polarised, light settings) on 4 vCPUs (Intel Xeon), summing to 2.9 min.", "r²SCAN single point (14 atoms, 180 k-points, spin-polarised, light settings): 23 s on 16 vCPUs (Intel Xeon).", "r²SCAN relaxation (7 atoms, 360 k-points, 5 steps): 21 s on 4 vCPUs (Intel Xeon).", "r²SCAN relaxation (7 atoms, 864 k-points, 5 steps): 10 s on 16 vCPUs (Intel Xeon).", "r²SCAN single point with band energies (7 atoms, 8×8×8 k-mesh, bands at 195 k-points): 25 s on 4 vCPUs (Intel Xeon).", "r²SCAN single point with density of states (7 atoms, 6×6×6 k-mesh, 12×12×12 k-mesh for the density of states): 14 s on 4 vCPUs (Intel Xeon).", "r²SCAN+SOC single point with density of states (7 atoms, 6×6×6 k-mesh, 12×12×12 k-mesh for the density of states): 19 s on 16 vCPUs (Intel Xeon).", "Together these used 30 vCPU-minutes."]}}